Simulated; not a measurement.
{"formula": "Ca2Ti3O8", "space_group": "P6_3mc", "property": "Bader charges", "method": {"name": "r²SCAN, with Bader's analysis of the density", "program": "our DFT code", "known_error": "In our tests on over 100 crystals, our DFT code's and VASP's mean charges of an element differed by 0.01 e in the median, and by about 0.3 e at most, in perchlorates, where our DFT code's match a calculation with all the electrons."}, "notes": ["Sites are numbered by element in the order of the structure's list, and are given only where an element's atoms differ by 0.05 e or more.", "A Bader charge is not an oxidation state: in a salt it's usually smaller, and in an alloy it also counts how the atoms share the space.", "Our own script averages the atoms' charges, and gives any maximum of the density on a bond between two like atoms of a non-metal or metalloid to those atoms.", "The remaining notes are on the crystal's structure and ground state.", "The gap in r²SCAN is typically 20 to 30% too narrow, by our tests."], "caution": "The crystal's structure or ground state is in some doubt; see the notes after the results.", "structure": {"cell": {"a": 6.039, "c": 10.481}, "sites": [["Ca", "2b", "1/3", "2/3", 0], ["Ca", "2b", "1/3", "2/3", 0.4056], ["Ti", "6c", 0.163, 0.837, 0.6846], ["O", "2a", 0, 0, 0.0859], ["O", "2b", "1/3", "2/3", 0.785], ["O", "6c", 0.1558, 0.8442, 0.2748], ["O", "6c", 0.4772, 0.5228, 0.5804]], "relaxed_in": "r²SCAN", "starting_structure": "a calculated one from the Materials Project"}, "values": {"mean_charges_e": {"Ca": 1.6, "Ti": 2.33, "O": -1.27}, "charges_of_unlike_sites_e": {"O1": -1.21, "O2": -1.34, "O3": -1.23, "O4": -1.31}, "mean_basin_volumes_Å3": {"Ca": 12.6, "Ti": 7.0, "O": 14.9}}, "ground_state": {"method": "r²SCAN", "program": "our DFT code", "energy_above_hull_meV_per_atom": 116, "magnetic_order": "none"}, "notes_on_the_results": {"notes": ["The remaining notes are on the crystal's structure and ground state.", "Another structure of this formula, one from the Materials Project in space group C2/m, lies 107 meV per atom below the crystal."]}, "run_times": {"this_property": ["Our DFT code, r²SCAN single point with Bader charges (26 atoms, 144 k-points): 42 s on 4 vCPUs (AMD EPYC)."]}}